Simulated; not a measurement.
{"step": "SiClCH3* → SiCH3* + Cl*", "face": "hexagonal MoSi₂(10-11)", "about": "Part of a network of reactions for the thermal atomic layer deposition of MoSi2 on itself. The slab was cut from the crystal at rev-vdW-DF2's lattice (a = 4.612, c = 6.600 Å), and is 6.8 Å thick, with its lowest 45% of atoms held and Si outermost. In rev-vdW-DF2 it had the lowest surface energy, by only 0.7%, of 24 endings of 6 low-index faces that aren't polar, each in its smallest cell, at chemical potentials midway between those of the film's equilibria with its two neighbouring solids. In rev-vdW-DF2's tests of this slab with Cl, CO and an adatom, a finer k-mesh than the energies' moved an energy of adsorption by up to 0.02 eV (1.5%), a wider cell (where the site was the same) by 0.02 eV (1.3%), and more held layers by 0.03 eV (2.0%), where the percentages are of those energies' mean size. The solid MoSi2 of a cycle's reactions is the usual form, against which this one's static energy is +0.028 eV an atom in rev-vdW-DF2. The film is taken to be this form of the crystal, though it may grow in another, or be amorphous.", "method": "Plane-wave PAW DFT in our DFT code. rev-vdW-DF2 made the structures and vibrations, from starts that learned potentials proposed, and r²SCAN+rVV10, optB88-vdW and RPBE are single points on those structures. optB88-vdW is close kin to rev-vdW-DF2, so their agreement shows little, and RPBE has no dispersion, so it binds large fragments too weakly. A star marks what is adsorbed. Each fragment is alone in its cell on a clean face, where a film that grows is crowded and rough. Energies are electronic, with no zero-point energy unless they say so. The slab is Mo18Si42, with its lowest 27 atoms held, in a cell of 1.07 nm² by 22.5 Å, with a dipole correction. Its k-mesh is 2×2 shifted for structures and 3×3 for energies, which are extrapolated from a Gaussian smearing of 0.2 eV. Each energy had a search for lower electronic states. rev-vdW-DF2's also tested for a magnet, and the other methods have spin only where it found one. Wavenumbers are with the slab held still, so by the reduced mass the stretch of a bond to one of its atoms is too low, by up to about half where that atom is much the lighter. Reactants and products are each at their lowest found, and apart, from runs that aren't among those timed here. Atoms count as bonded within 1.22 times the sum of their covalent radii plus 0.1 Å, and hollows of different stacking aren't told apart.", "search": "The learned potential PET-MAD began 18 scans and 40 guesses with the bonds half made, and refined the lowest, which it also tried at 24 other places. Another learned potential climbed from 32 copies of the lowest tops. DFT tried 3 of the lowest paths, and a lower one may exist. Moves between sites and conformers are taken to be faster than the step. One calculator jumped between all these structures, which is the likely cause of any warning on its trajectory's energy.", "known_errors": ["Against 15 barriers of small molecules on Ru, Rh, Ir and NiAl, derived from measurements (three are those of functionals that match molecular beams, one of them RPBE), the mean absolute error was 0.41 eV (46% of the mean size) in rev-vdW-DF2, 0.50 (55%) in r²SCAN+rVV10, 0.35 (39%) in optB88-vdW and 0.16 (18%) in RPBE. On average rev-vdW-DF2 put the 7 from the gas 0.56 eV (77%) too low, the 5 splittings on the surface 0.29 eV (31%) too low and the 3 recombinations 0.28 eV (22%) too high. In rev-vdW-DF2, 29 differences between them of over 0.2 eV (0.87 on average) were 58% off, and 86% had the right sign. So rev-vdW-DF2 missed our pass mark (0.2 eV and 25%, with differences under 50% off and 85% right in sign). RPBE met it. Trends between faces are barely tested. No measured case had a halogen, a precursor or a large ligand, or was on Mo or a silicide.", "A random 162 steps were searched again on PET-MAD alone, about three times as hard and from another seed. In rev-vdW-DF2 its top was over 0.1 eV lower (about 14% of a typical barrier) in 24, and that much higher in 11. Only 10 of the lower ones were converged saddles that lead to the products, and those were at most 0.5 eV lower.", "As a test of the program alone, VASP made r²SCAN+rVV10 single points on the same structures for 1099 steps of smaller fragments without spin. Its barriers differed from our DFT code's by a mean 0.004 eV (0.6% of their mean size), and by at most 0.03."], "outcome": "The top is a saddle that was converged on DFT's forces, with a negative curvature along its mode. DFT relaxations from its two sides gave the structures before and after it. Those could stop at 0.05 eV/Å, so either may be a shelf and no true minimum.", "top_above_the_reactants_eV": {"rev-vdW-DF2": 0.12, "r²SCAN+rVV10": 0.14, "optB88-vdW": 0.16, "RPBE": 0.42, "range": "0.30 eV, 143% of their mean size (0.04 eV without RPBE)"}, "reaction_energy_eV": {"rev-vdW-DF2": -0.48, "r²SCAN+rVV10": -0.58, "optB88-vdW": -0.37, "RPBE": -0.36, "range": "0.22 eV, 49% of their mean size (0.21 eV without RPBE)", "signs": "agree"}, "rates": {"about": "By transition-state theory, at kT/h over the highest in free energy of the top and the two sides, with no tunnelling, diffusion or count of equivalent paths. Where two fragments meet, a constant is per site, and is to be multiplied by both coverages. The adsorbate's atoms vibrate harmonically on a rigid slab, with imaginary modes and those under 50 cm⁻¹ raised to that, which understates the entropy of what is loosely bound.", "°C": [200, 300, 400], "forward": {"rev-vdW-DF2_zero_point_change_to_the_top_eV": -0.01, "rev-vdW-DF2_prefactor_over_the_top_at_300_°C_per_s": "1.2e+12", "log10_rate_constant_per_s": {"rev-vdW-DF2": [10.8, 11.1, 11.2], "r²SCAN+rVV10": [10.7, 10.9, 11.1], "optB88-vdW": [10.5, 10.7, 11.0], "RPBE": [7.7, 8.5, 9.0], "range": [3.1, 2.6, 2.2], "range_without_RPBE": [0.3, 0.4, 0.2]}}, "backward": {"rev-vdW-DF2_zero_point_change_to_the_top_eV": 0.01, "rev-vdW-DF2_prefactor_over_the_top_at_300_°C_per_s": "1.5e+12", "log10_rate_constant_per_s": {"rev-vdW-DF2": [5.7, 6.8, 7.6], "r²SCAN+rVV10": [4.4, 5.8, 6.7], "optB88-vdW": [6.5, 7.4, 8.1], "RPBE": [3.8, 5.3, 6.3], "range": [2.7, 2.1, 1.8], "range_without_RPBE": [2.1, 1.6, 1.4]}}}, "in_rev-vdW-DF2": {"apart": {"SiClCH3*": "Si to 1 Mo and 1 Si", "SiCH3*": "Si to 2 Mo and 3 Si", "Cl*": "Cl to 1 Mo and 1 Si"}, "along_the_path": {"before": {"eV_against_the_top_on_the_structures_mesh": -0.01, "parting_Si5–Cl6_Å": 2.35, "bonded": "Si to 1 Mo and 1 Si; Cl to 1 Mo and 1 Si"}, "top": {"eV_against_the_top_on_the_structures_mesh": 0.0, "parting_Si5–Cl6_Å": 2.52, "bonded": "Si to 1 Mo and 1 Si; Cl to 1 Mo and 1 Si"}, "after": {"eV_against_the_top_on_the_structures_mesh": -0.53, "parting_Si5–Cl6_Å": 3.84, "bonded": "Si to 1 Mo and 4 Si; Cl to 1 Mo and 1 Si"}}, "at_the_top": {"bonds_to_the_slab_Å": {"Si5–Si(s)": [2.29], "Si5–Mo(s)": [2.48], "Cl6–Si(s)": [2.46], "Cl6–Mo(s)": [2.65]}, "own_bonds_Å": {"C1–H2": 1.1, "C1–H3": 1.1, "C1–H4": 1.1, "C1–Si5": 1.88, "Si5–Cl6": 2.52}, "bader_charge_e": -0.27, "bader_charges_e": {"C1": -0.72, "H2": 0.04, "H3": 0.03, "H4": 0.03, "Si5": 0.99, "Cl6": -0.65}, "work_function_eV": {"clean": 5.07, "with_it": 4.48}, "d_band_centre_of_the_bonded_atoms_when_clean_eV": -0.19, "largest_move_of_a_slab_atom_Å": 0.92, "wavenumbers_cm-1": "35 94 134 152 168 184 197 256 314 685 750 770 1221 1390 1393 2943 3026 3030", "structure_Å": "C1 0.00 0.00 2.45; H2 0.54 -0.95 2.58; H3 -0.89 0.00 3.09; H4 0.66 0.82 2.75; Si5 -0.53 0.18 0.65; Cl6 -1.87 2.26 1.11; Mo(s) 0.30 0.50 -1.67; Si(s) -2.23 -1.01 -0.31; Mo(s) -1.12 3.33 -1.19; Si(s) -4.10 1.73 0.20"}}, "doubts": ["Some of these results are doubtful; see the notes after them."], "notes_on_the_results": {"doubts": ["On a rigid slab the saddle has no imaginary mode, so its lowest one is left out of the rates.", "The top moves an atom of the slab by 0.92 Å, so it doesn't simply lie on the face as that was cut."]}, "run_times": ["a search for a fragment's poses with the learned potential PET-MAD (66 atoms): 572 s on 16 vCPUs (Intel Xeon).", "a search for a step's saddles with the learned potential PET-MAD (66 atoms): 464 s on 16 vCPUs (Intel Xeon).", "rev-vdW-DF2 search for a saddle and its ends in our DFT code, with the learned potential PET-MAD choosing the steps (66 atoms): 1,090 s on 16 vCPUs (Intel Xeon).", "rev-vdW-DF2 relaxation of a slab in our DFT code (60 atoms): 35 s on 16 vCPUs (Intel Xeon).", "rev-vdW-DF2 single point on a slab in our DFT code, with a search for lower electronic states, 3 runs (60 to 66 atoms): 17 to 300 s each on 16 vCPUs (AMD EPYC).", "r²SCAN+rVV10 single point on a slab in our DFT code, with a search for lower electronic states, 2 runs (60 to 66 atoms): 61 to 204 s each on 16 vCPUs (AMD EPYC, Intel Xeon).", "optB88-vdW single point on a slab in our DFT code, with a search for lower electronic states, 2 runs (60 to 66 atoms): 37 to 101 s each on 16 vCPUs (AMD EPYC, Intel Xeon).", "RPBE single point on a slab in our DFT code, with a search for lower electronic states, 2 runs (60 to 66 atoms): 34 to 55 s each on 16 vCPUs (Intel Xeon).", "searches for saddles and their ends with a learned potential, and not DFT (66 atoms): 24 s on one shared H100.", "rev-vdW-DF2 force constants of an adsorbate by finite differences in our DFT code (66 atoms): 533 s on 16 vCPUs (Intel Xeon)."]}